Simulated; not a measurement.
{"formula": "Y4IrSeS2", "space_group": "P2/m", "property": "plasma frequency and Fermi velocity", "method": {"name": "r²SCAN", "program": "The DFT code and BoltzTraP2 26.3.1", "known_error": "In our tests on 28 metals, its plasma frequencies missed the measured ones by 13% in the median and were mostly too high, most of all in the magnets Fe and FeSn, at 1.7 and 2.6 times the measured."}, "notes": ["BoltzTraP2 interpolated the bands from 300 irreducible k-points. The sums over the Fermi surface are at 300 K, without spin–orbit coupling. The plasma frequency is Drude's, unscreened. All electrons are taken to have one mean free path λ, which isn't calculated. Correlations that make electrons heavier are left out."], "values": {"plasma_frequency_eV": 3.07, "rms_fermi_velocity_1e5_m_per_s": 3.53, "resistivity_times_mean_free_path_1e-16_ohm_m2": 19.9, "lowest_plasma_frequency_eV": 2.95, "highest_plasma_frequency_eV": 3.15, "resistivity_times_mean_free_path_along_best_axis_1e-16_ohm_m2": 18.3, "resistivity_times_mean_free_path_along_worst_axis_1e-16_ohm_m2": 21.6}, "structure": {"cell": {"a": 6.998, "b": 3.955, "c": 7.026, "beta": 108.98}, "sites": [["Y", "2m", 0.2514, 0, 0.7667], ["Y", "2n", 0.24, 0.5, 0.2321], ["Ir", "1a", 0, 0, 0], ["Se", "1f", 0, 0.5, 0.5], ["S", "1e", 0.5, 0.5, 0], ["S", "1g", 0.5, 0, 0.5]], "relaxed_in": "r²SCAN", "starting_structure": "a calculated one from the Alexandria database"}, "ground_state": {"method": "r²SCAN", "program": "dft", "energy_above_hull_meV_per_atom": 45, "magnetic_order": "none"}, "notes_on_the_results": {"notes": ["The plasma frequency is 3.15 eV along b, 3.09 at 15° from the normal to the ab plane and 2.95 at 15° from a, with a root mean square of 3.07. On their own k-mesh, these sums have 0.67 states per eV and atom at the Fermi level.", "The resistivity times λ is 18.3 × 10⁻¹⁶ Ω m² along b, 20.0 at 9° from the normal to the ab plane and 21.6 at 9° from a, with a harmonic mean of 19.9."]}, "run_times": {"this_property": ["r²SCAN single point with band energies, 3 runs (8 atoms, 240 k-points): from 7 s (bands at 113 k-points) to 13 s (bands at 320 k-points) on 16 vCPUs (AMD EPYC), summing to 27 s.", "BoltzTraP2, band interpolation and Boltzmann transport, 2 runs (8 atoms, 3 bands): 2 s (113 irreducible k-points) and 3 s (300 irreducible k-points) on 4 vCPUs (Intel Xeon).", "Together these used 7.5 vCPU-minutes."]}}